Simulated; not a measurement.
{"fragment": "Cl", "formula": "Cl", "covered_by": "F*, 18 in the cell, or 14.5 a nm²", "face": "tetragonal WSi₂(112)", "about": "Part of a network of reactions for the thermal atomic layer deposition of WSi2 on itself. The slab was cut from the crystal at rev-vdW-DF2's lattice (a = 3.226, c = 7.858 Å), and is 8.4 Å thick, with its lowest 57% of atoms held and Si outermost. In rev-vdW-DF2 it had the lowest surface energy of 19 endings of 9 low-index faces that aren't polar, each in its smallest cell, at chemical potentials midway between those of the film's equilibria with its two neighbouring solids. In rev-vdW-DF2's tests of this slab with Cl, CO and an adatom, a finer k-mesh than the energies' moved an energy of adsorption by up to 0.005 eV (0.3%), a wider cell (where the site was the same) by 0.04 eV (2.4%), and more held layers by 0.09 eV (5.5%), where the percentages are of those energies' mean size. Its outer atoms shift off their symmetric places, in patterns that lie within 0.02 eV a cell of one another. The film is taken to be this form of the crystal, though it may grow in another, or be amorphous.", "method": "Plane-wave PAW DFT in our DFT code. rev-vdW-DF2 made the structures and vibrations, from starts that learned potentials proposed, and r²SCAN+rVV10, optB88-vdW and RPBE are single points on those structures. optB88-vdW is close kin to rev-vdW-DF2, so their agreement shows little. RPBE has no dispersion, so it binds large fragments too weakly, to the slab and to each other. A star marks what is adsorbed. Energies are electronic, with no zero-point energy unless they say so. PET-MAD ran with D3 dispersion. The slab is W24Si60, with its lowest 48 atoms held, in a cell of 1.24 nm² by 25 Å, with a dipole correction. Its k-mesh is 2×2 shifted for structures and 3×3 for energies, which are extrapolated from a Gaussian smearing of 0.2 eV. Each energy had a search for lower electronic states. rev-vdW-DF2's also tested for a magnet, and the other methods have spin only where it found one. In a bond or a structure the slab's atoms are marked (s) and the layer's (l), and z is from the slab's highest atom under the layer alone. Atoms count as bonded within 1.22 times the sum of their covalent radii plus 0.1 Å, and hollows of different stacking aren't told apart. Wavenumbers are with the slab held still, so by the reduced mass the stretch of a bond to one of its atoms is too low, by up to about half where that atom is much the lighter. The layer is held still too, so the stretch of a heavy atom's bond to one of its light atoms can be several times too low. The layer's copies are spectators, and whatever the equation names is added to them. Every structure has that same count, which stay whole on the slab but are arranged anew, and its energy is taken against the layer alone, as its own search arranged it, which needn't be the lowest way. What is added can squeeze the spectators into the rest of a small cell, which can cost more than on a wide face at this coverage. Only a metal atom that is added, bare or in a complex, may bond to spectators, and not if one of its ligands is their like. Any other bond to one counts as another species, and so as another step. Whether such a layer would form, or last at a process's temperature, isn't tested here.", "the_layer_alone_in_rev-vdW-DF2": {"copies_by_their_bonds": {"F to 1 Si": 12, "F to 1 Si and 1 W": 4, "F to 2 Si": 2}, "it_rebuilds_the_face": "It moves atoms of the slab by up to about 1.5 Å."}, "known_errors": ["Against 9 binding energies of H, O and small molecules on Ru, Rh and Ir, derived from measurements, the mean absolute error was 0.33 eV (29% of the mean size) in rev-vdW-DF2, 0.49 (43%) in r²SCAN+rVV10, 0.33 (29%) in optB88-vdW and 0.29 (25%) in RPBE. In rev-vdW-DF2, all of them were too strong. RPBE's error is mostly that of NH₃ and two alkanes, which it binds too weakly or not at all. In rev-vdW-DF2, 7 differences between them of over 0.2 eV (0.61 on average) were 25% off, and 100% had the right sign. So rev-vdW-DF2 missed our pass mark (0.2 eV and 25%, with differences under 50% off and 85% right in sign). Trends between faces are barely tested. No measured case had a halogen, a precursor or a large ligand, or was on Mo or a compound.", "That check is of clean faces. Among spectators only two values were checked, water's binding among O on Ru and CO's barrier to burning among O on Rh (with 0.44 of a layer, against the measured 0.5), and the mean absolute error was 0.18 eV (20% of the mean size) in rev-vdW-DF2, 0.33 (37%) in r²SCAN+rVV10, 0.18 (21%) in optB88-vdW and 0.27 (30%) in RPBE. These are too few for a pass.", "A lower arrangement may exist. A fragment that is no step's reactant has seldom had such a start.", "Of 161 random states and tops on covered faces, a search twice as long from another seed found one lower by over 0.1 eV for 29 (18%), by 1.12 eV at most, and only a higher one for 25. It found one for 1 of the 2 that had none.", "In 14 random cases with no spin in the narrower cells, VASP's r²SCAN+rVV10 gave the saddles' heights over their two ends within 0.008 eV of this program's on average (1.0% of their mean size), and 0.04 eV at worst."], "search": "The learned potential PET-MAD relaxed 124 starts, and then 64 changes to the lowest. Some were set aside, as one of the slab's atoms left its site (11 starts). Another learned potential relaxed the lowest again. DFT relaxed 5 of the proposed structures.", "reaction": "Cl(g) → Cl*", "its_energy_eV": {"covered": {"rev-vdW-DF2": -2.76, "r²SCAN+rVV10": -2.84, "optB88-vdW": -2.8, "RPBE": -2.06, "range": "0.78 eV, 30% of their mean size (0.08 eV without RPBE)", "signs": "agree"}, "clean": {"rev-vdW-DF2": -3.82, "r²SCAN+rVV10": -3.93, "optB88-vdW": -3.8, "RPBE": -3.49}}, "rise_from_the_clean_face_eV": {"rev-vdW-DF2": 1.06, "r²SCAN+rVV10": 1.09, "optB88-vdW": 1.0, "RPBE": 1.43, "range": "0.43 eV, 38% of their mean size (0.09 eV without RPBE)", "signs": "agree"}, "in_rev-vdW-DF2": {"bonded": "Cl to 1 Si", "bonded_on_the_clean_face": "Cl to 1 Si", "bonds_to_the_slab_Å": {"Cl1–Si(s)": [2.09]}, "bader_charge_e": -0.64, "work_function_eV": {"the_layer_alone": 6.5, "with_it": 6.46}, "to_the_nearest_spectators_Å": ["Cl1–F(l) 2.95", "Cl1–F(l) 2.99", "Cl1–F(l) 3.04"], "structure_Å": "Cl1 0.00 0.00 0.84; Si(s) 0.23 0.13 -1.23; F(l) 0.34 -2.68 -0.35; F(l) 2.97 -0.28 0.73; F(l) -0.41 3.01 0.68"}, "notes_on_the_results": {"doubts": ["Cl*, with the layer, moves an atom of the slab by about 1.37 Å, so it doesn't simply lie on the face as that was cut."]}, "run_times": ["a search for a fragment's layers with the learned potential PET-MAD (113 atoms): 4,293 s on 16 vCPUs (AMD EPYC).", "anneals by molecular dynamics, and relaxations with a learned potential, and not DFT (102 atoms): 101 s on one shared H100.", "relaxations with a learned potential, and not DFT, 2 runs (102 to 103 atoms): 2 s each on one shared H100.", "rev-vdW-DF2 relaxation of a slab in our DFT code, 10 runs (102 to 103 atoms): 59 to 581 s each on 16 vCPUs (AMD EPYC, Intel Xeon).", "rev-vdW-DF2 single point on a slab in our DFT code, with a search for lower electronic states, 5 runs (102 to 103 atoms): 17 to 266 s each on 16 vCPUs (AMD EPYC).", "a search for a fragment's poses with the learned potential PET-MAD (85 atoms): 104 s on 16 vCPUs (AMD EPYC).", "a search for a fragment's poses among spectators with the learned potential PET-MAD (103 atoms): 1,425 s on 16 vCPUs (Intel Xeon).", "r²SCAN+rVV10 single point on a slab in our DFT code, with a search for lower electronic states, 3 runs (102 to 103 atoms): 146 to 190 s each on 16 vCPUs (AMD EPYC).", "optB88-vdW single point on a slab in our DFT code, with a search for lower electronic states, 3 runs (102 to 103 atoms): 34 to 134 s each on 16 vCPUs (AMD EPYC, Intel Xeon).", "RPBE single point on a slab in our DFT code, with a search for lower electronic states, 3 runs (102 to 103 atoms): 36 to 60 s each on 16 vCPUs (AMD EPYC, Intel Xeon).", "rev-vdW-DF2 force constants of an adsorbate by finite differences in our DFT code (103 atoms): 74 s on 16 vCPUs (AMD EPYC)."]}